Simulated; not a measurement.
{"formula": "BaLa2O4", "space_group": "Pnma", "property": "surface energy and band edges", "of": {"face": "(0 0 1)", "termination": "O, with O at 0.48 Å and Ba at 0.89 Å beneath it as cut"}, "method": {"name": "r²SCAN on a slab, with HSE06 for the band edges that are marked so", "program": "dft", "known_error": "In our tests on ten faces, ionisation energies were on average 0.4 eV off in HSE06 and 0.8 in r²SCAN, and up to 1.1 and 1.7 too low (MgO), and seven faces' affinities 0.3 and 0.4 eV off on average, and up to 0.9 and 1.2; the surface energy is untested."}, "notes": ["The band edges are the crystal's own, and leave out the face's states in the gap.", "The cut breaks 15.1 Ba–O (2.92 to 3.11 Å) and 5.0 La–O (2.40 Å) bonds per nm², for the two new faces together.", "The slab is bare and stoichiometric. A learned potential (PET-OMat) chose its cut and starting positions, from which r²SCAN relaxed it, with its middle held. A reconstruction may have been missed.", "The remaining notes are on the crystal's structure and ground state.", "The gap in r²SCAN is typically 20 to 30% too narrow, by our tests."], "caution": "Some of these results are doubtful; see the notes after them.", "structure": {"cell": {"a": 10.715, "b": 3.703, "c": 12.652}, "sites": [["Ba", "4c", 0.2508, 0.25, 0.1456], ["La", "4c", 0.0733, 0.25, 0.8851], ["La", "4c", 0.0844, 0.25, 0.3886], ["O", "4c", 0.0685, 0.25, 0.5777], ["O", "4c", 0.2853, 0.25, 0.8219], ["O", "4c", 0.3726, 0.25, 0.5163], ["O", "4c", 0.4913, 0.25, 0.2837]], "relaxed_in": "r²SCAN", "starting_structure": "a calculated one from the Materials Project", "slab": {"atoms": 56, "thickness_A": 25.3, "surface_cell": {"a": 3.7, "b": 10.71, "gamma": 90.0}}}, "values": {"surface_energy_J_per_m2": 0.68, "ionisation_energy_eV": 4.78, "electron_affinity_eV": 1.19, "ionisation_energy_hse06_eV": 5.45, "electron_affinity_hse06_eV": 0.91, "gap_at_face_eV": 3.26, "filled_surface_states_above_valence_top_eV": 0.16, "empty_surface_states_below_conduction_bottom_eV": 0.17, "tensile_surface_stress_averaged_over_directions_N_per_m": -0.4, "outer_atoms_move_out_from_slab_middle_A": {"O": -0.31}}, "ground_state": {"method": "r²SCAN", "program": "dft", "energy_above_hull_meV_per_atom": 0, "magnetic_order": "none"}, "notes_on_the_results": {"notes": ["The surface stress isn't converged with thickness: a thinner slab gives -0.6 N/m.", "The remaining notes are on the crystal's structure and ground state.", "Learned potentials relaxed some other structures of this formula and put them higher, and DFT didn't calculate them, so one may still be lower."]}, "run_times": {"this_property": ["The learned potential PET-OMat, first guess at the structure, which DFT may not use (28 atoms): 8 s on 4 vCPUs (AMD EPYC).", "The learned potential PET-OMat, screening and relaxations of candidate slabs, 4 runs: from 64 s (at most 128 atoms, 1 face) to 8.4 min (at most 128 atoms, 13 faces) on 16 vCPUs, summing to 13 min.", "r²SCAN relaxation in a fixed cell, 5 runs (cell with vacuum): from 65 s (28 atoms, 10 k-points, 6 steps) to 12 min (56 atoms, 10 k-points, 11 steps) on 16 vCPUs (AMD EPYC), summing to 25 min.", "r²SCAN single point, 7 runs (28 atoms): from 16 s (24 k-points) to 1.9 min (12 k-points, cell with vacuum) on 4 vCPUs (AMD EPYC), summing to 5.0 min.", "r²SCAN single point, 6 runs: from 33 s (56 atoms, 12 k-points, cell with vacuum) to 14 min (84 atoms, 60 k-points, cell with vacuum) on 16 vCPUs (AMD EPYC), summing to 24 min.", "r²SCAN single point with band energies, 2 runs (56 atoms, 12 k-points, bands at 21 k-points, cell with vacuum): 2.1 to 3.2 min each on 16 vCPUs.", "r²SCAN single point with band energies, 2 runs (28 atoms, bands at 1 k-point): 37 s (12 k-points) and 52 s (24 k-points) on 4 vCPUs (AMD EPYC).", "HSE06 single point with band energies (28 atoms, 12 k-points, bands at 2 k-points): 2.5 min on 16 vCPUs (AMD EPYC).", "HSE06 single point, 2 runs (28 atoms, cell with vacuum): 3.0 min (4 k-points) and 9.9 min (8 k-points) on 16 vCPUs.", "Together these used 22 vCPU-hours.", "These runs were for 4 cuts of its faces together."]}}